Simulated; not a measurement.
{"formula": "La4IrAg", "space_group": "F-43m", "property": "relaxed structure and formation energy", "method": {"name": "r²SCAN", "program": "dft", "known_error": "On alloys and other crystals with few anions or none in our tests, it missed measured formation enthalpies by 0.05 eV per atom and volumes by 1.5% on average. Its competing phases and elements may have used any of our builds. Put on one zero, their energies agreed within 0.13 meV per atom in nine of ten, but about one magnetic run in fifty ended in another state."}, "notes": ["A learned potential took the relaxation's first steps, and DFT finished it. No distortion of lower symmetry was looked for, except any that an order of spins or orbitals brings, so the crystal may be unstable against one.", "The values with spin–orbit coupling rest on a further run, with no atom moved. All the others leave it out.", "The hull is built from a list of measured and predicted phases of these elements, in the same method. Most of those were relaxed by a learned potential and then loosely by DFT, which in a few left the potential's cell as it was.", "In our tests the cohesive energies of 22 transition metals missed by 0.4 eV per atom on average, and a compound carries its elements' errors in proportion.", "The states at the Fermi level are averaged over about 0.1 eV.", "A label such as La1 counts that element's sites, in the structure's order.", "The formation energy is relative to double hcp La, fcc Ir and fcc Ag.", "Our list of phases has no other structure of this formula, so none was compared."], "values": {"formation_energy_eV_per_atom": -0.444, "energy_above_hull_meV_per_atom": 13, "cohesive_energy_eV_per_atom": 4.73, "band_gap_eV": 0.0, "states_at_fermi_level_per_eV_per_atom": 1.02, "unenhanced_sommerfeld_coefficient_mJ_per_K2_per_mol_of_atoms": 2.41, "density_g_per_cm3": 7.98, "volume_Å3_per_atom": 29.68, "magnetic_order": "none", "formation_energy_with_spin_orbit_eV_per_atom": -0.437, "band_gap_with_spin_orbit_eV": 0.0, "states_at_fermi_level_with_spin_orbit_per_eV_per_atom": 0.94, "dimensions_of_bonding": 3, "is_polar": false, "nearest_neighbours_Å": {"La–Ir": 2.92, "Ag–Ag": 3.17, "La–Ag": 3.44}, "neighbours": {"La1": "3 Ir at 2.95 Å, 3 Ag at 3.57 Å and 9 La (3 at 3.59, 3 at 3.76 and 3 at 3.97 Å)", "La2": "2 Ag at 3.44 Å, 10 La (2 at 3.59, 4 at 3.74 and 4 at 3.81 Å) and 2 Ir at 3.59 Å", "La3": "2 Ir at 2.92 Å (152° apart), 2 Ag at 3.62 Å and 10 La (4 at 3.74, 2 at 3.76 and 4 at 3.83 Å)", "Ir": "9 La (3 at 2.92, 3 at 2.95 and 3 at 3.59 Å)", "Ag": "3 Ag at 3.17 Å and 9 La (3 at 3.44, 3 at 3.57 and 3 at 3.62 Å) [icosahedron]"}, "lowest_mixture_of_other_formulas": [{"formula": "La5IrAg2", "space_group": "Pnma", "share_of_atoms": 0.667, "formation_energy_eV_per_atom": -0.418, "structure_is_by_analogy": true}, {"formula": "La3Ir", "space_group": "Pnma", "share_of_atoms": 0.333, "formation_energy_eV_per_atom": -0.535, "structure_is_from": "the Materials Project"}], "energy_above_that_mixture_meV_per_atom": 13}, "structure": {"cell": {"a": 14.178}, "sites": [["La", "16e", 0.099, 0.099, 0.099], ["La", "24f", 0.3097, 0, 0], ["La", "24g", 0.5587, 0.25, 0.25], ["Ir", "16e", 0.8913, 0.8913, 0.8913], ["Ag", "16e", 0.3291, 0.3291, 0.3291]], "relaxed_in": "r²SCAN", "before_relaxation": {"source": "a calculated one from the Alexandria database", "space_group": "F-43m", "cell": {"a": 14.207}, "sites": [["La", "16e", 0.099, 0.099, 0.099], ["La", "24f", 0.3107, 0, 0], ["La", "24g", 0.5585, 0.25, 0.25], ["Ir", "16e", 0.8912, 0.8912, 0.8912], ["Ag", "16e", 0.3305, 0.3305, 0.3305]]}}, "notes_on_the_results": {"notes": ["The relaxed crystal is itself among the listed phases, one from Alexandria.", "No lower state came from starting with parallel or opposed spins."]}, "run_times": {"relaxation_and_ground_state": ["The learned potential PET-MAD, first guess at the structure, which DFT may not use (24 atoms): 11 s on 4 vCPUs (Intel Xeon).", "r²SCAN single point, 16 runs: from 32 s (24 atoms, 4×4×4 k-mesh, light settings) to 8.2 min (48 atoms, 32 k-points, spin-polarised, light settings) on 4 vCPUs, summing to 38 min.", "r²SCAN single point, 3 runs (24 atoms, 4×4×4 k-mesh, spin-polarised, light settings): 29 to 55 s each on 16 vCPUs, summing to 2.3 min.", "r²SCAN single point, 2 runs (48 atoms, 32 k-points, spin-polarised, light settings): 6 to 7 s each on one H100 GPU.", "r²SCAN relaxation (24 atoms, 4×4×4 k-mesh, 5 steps): 97 s on 4 vCPUs (Intel Xeon 6975P-C).", "r²SCAN single point with band energies (24 atoms, 4×4×4 k-mesh, bands at 32 k-points): 4 s on one H100 GPU.", "r²SCAN single point with density of states (24 atoms, 3×3×3 k-mesh, 6×6×6 k-mesh for the density of states): 30 s on 4 vCPUs (AMD EPYC 9R45).", "r²SCAN+SOC single point with density of states (24 atoms, 3×3×3 k-mesh, 6×6×6 k-mesh for the density of states): 56 s on 16 vCPUs (AMD EPYC).", "Together these used 3.5 vCPU-hours and 17 s of an H100."]}}